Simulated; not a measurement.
{"formula": "Sc4GeTe2S", "space_group": "P2/m", "property": "plasma frequency and Fermi velocity", "method": {"name": "r²SCAN", "program": "The DFT code and BoltzTraP2 26.3.1", "known_error": "In our tests on 28 metals, its plasma frequencies missed the measured ones by 13% in the median and were mostly too high, most of all in the magnets Fe and FeSn, at 1.7 and 2.6 times the measured."}, "notes": ["BoltzTraP2 interpolated the bands from 2322 irreducible k-points. The sums over the Fermi surface are at 300 K, without spin–orbit coupling. The plasma frequency is Drude's, unscreened. All electrons are taken to have one mean free path λ, which isn't calculated. Correlations that make electrons heavier are left out."], "structure": {"cell": {"a": 6.822, "b": 3.943, "c": 7.024, "beta": 108.99}, "sites": [["Sc", "2m", 0.2645, 0, 0.7923], ["Sc", "2n", 0.237, 0.5, 0.2137], ["Ge", "1a", 0, 0, 0], ["Te", "1f", 0, 0.5, 0.5], ["Te", "1g", 0.5, 0, 0.5], ["S", "1e", 0.5, 0.5, 0]], "relaxed_in": "r²SCAN", "starting_structure": "a calculated one from the Alexandria database"}, "values": {"plasma_frequency_eV": 3.17, "rms_fermi_velocity_1e5_m_per_s": 4.52, "resistivity_times_mean_free_path_1e-16_ohm_m2": 23.3, "lowest_plasma_frequency_eV": 2.07, "highest_plasma_frequency_eV": 3.84, "resistivity_times_mean_free_path_along_best_axis_1e-16_ohm_m2": 16.8, "resistivity_times_mean_free_path_along_worst_axis_1e-16_ohm_m2": 52.3}, "ground_state": {"method": "r²SCAN", "program": "dft", "energy_above_hull_meV_per_atom": 22, "magnetic_order": "none"}, "notes_on_the_results": {"notes": ["The plasma frequency is 3.84 eV at 4° from a, 3.33 along b and 2.07 at 4° from the normal to the ab plane, with a root mean square of 3.17. On their own k-mesh, these sums have 0.42 states per eV and atom at the Fermi level.", "The resistivity times λ is 16.8 × 10⁻¹⁶ Ω m² at 4° from a, 20.0 along b and 52.3 at 4° from the normal to the ab plane, with a harmonic mean of 23.3."]}, "run_times": {"this_property": ["r²SCAN single point with band energies, 7 runs (8 atoms, 250 k-points): from 7 s (bands at 113 k-points) to 47 s (bands at 2,322 k-points) on 16 vCPUs (AMD EPYC), summing to 2.0 min.", "BoltzTraP2, band interpolation and Boltzmann transport, 4 runs (8 atoms, 4 bands): from 3 s (113 irreducible k-points) to 27 s (2,322 irreducible k-points) on 4 vCPUs (AMD EPYC), summing to 37 s.", "Together these used 34 vCPU-minutes."]}}